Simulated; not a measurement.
{"material": "amorphous Si₂₃Ge₂₂S₅₅", "family": "infrared chalcogenide glasses", "design": {"base": "S", "second": "Si", "second_percent": 23, "third": "Ge", "third_percent": 22, "fourth": null, "fourth_percent": 0}, "nominal_atomic_percent": {"Ge": 22.0, "S": 55.0, "Si": 23.0}, "method": "One cell of this glass, which learned potentials quenched from the melt and DFT then relaxed. One cell's values scatter about the glass's. The melts were cooled under a load, which was chosen to bring six trial glasses near their measured densities. So fast a quench leaves more disorder than a real glass has, and the composition may really crystallise or unmix. The cells were relaxed in r²SCAN+rVV10 at one k-point, without spin, first by VASP and then more tightly by our DFT code, which moved this cell's atoms by up to 0.44 Å. The density, the neighbours, the spectrum and HSE06's levels are our DFT code's, of the cells as it left them. The moduli, the formation energy and any dielectric constant are VASP's, of the cells as VASP had left them. A cell counts as relaxed if no force is over 0.15 eV/Å. A learned potential proposes how the ions follow a strain or a field, and directions in which it slides are pinned. That can leave one cell's modulus a fifth too high. The moduli are Voigt's averages, an upper bound. Neighbours are counted within 0.4 Å of the sum of their covalent radii but not across four-membered rings, and their means are over the atoms. The mean bond length averages each kind of bond's median. The formation energy is from the elements' crystals and molecules, whose runs had their own cutoff and k-meshes, with no correction. The electrons' responses are plain r²SCAN's. The spectrum is our DFT code's, of independent electrons on a 2×2×2 mesh, with the empty bands raised by HSE06's shift. Tauc's line is fitted where α is 100,000 to 400,000 per cm. The index is at 1550 nm, from that spectrum alone. The index leaves out the defects' absorption, below the Tauc gap or under 0.25 eV in r²SCAN. From that cut up to the foot of the range of Tauc's fit, or to 0.2 eV above the cut if that is higher, ε₂ is capped by a curve of Tauc's form, (1 − cut/E)², which is scaled to meet the spectrum there, so that ε₂ falls to zero with no step. That shape is a choice. The cut, and the share of ε₂ that the cap keeps, are the whole glass's. A nearly gapless cell's index can be a fifth from the others'.", "check_against_measurements": {"summary": "Against measurements on chalcogenide films and glasses, this method's mean error, and its root-mean-square error in a change, were: density 3% low and 4% (32 cases, and 1 with no value); Young's modulus 14% low and 20% (32 cases); index 7% high and 11% (18 cases); dielectric constant κ 4% high and 24% (8 cases, and 2 with no value); Tauc gap 22% low and 29% (27 cases). Over amorphous materials of all sorts, they were 1% high and 2% for 50 bond lengths, and 1% high and 13% for 53 coordination numbers. Between like materials the Tauc gap did no better than predicting no change. There were too few cases to judge dielectric constant κ. No formation energy or thermal conductivity was compared. The check didn't have the cap on the spectrum, or our DFT code's relaxation, spectra and levels, so the errors with those are untested.", "properties": {"density": {"bar": "met", "least_change_taken_as_resolved": "10%"}, "Young's modulus": {"bar": "missed, with an error in a change of 20%, against a bar of 13% and 44% for predicting no change", "least_change_taken_as_resolved": "22%"}, "refractive index": {"bar": "missed, with an error in a change of 11%, against a bar of 3.5% and 22% for predicting no change", "least_change_taken_as_resolved": "13%"}, "mean bond length": {"bar": "missed, with an error in a change of 2.7% among films, against a bar of 2% and 22% for predicting no change", "least_change_taken_as_resolved": "4%"}, "mean coordination number": {"bar": "missed, with an error in a change of 13% (15% among films), against a bar of 10% and 69% for predicting no change", "least_change_taken_as_resolved": "17%"}}, "failed": {"Tauc gap, between like materials": "an error in a change of 29%, against a bar of 9% and 24% for predicting no change"}}, "atoms_in_the_cell": {"Ge": 22, "S": 55, "Si": 23}, "density_g_per_cm3": 2.525, "youngs_modulus_gpa": null, "mean_coordination": 2.82, "mean_bond_length_angstrom": 2.251, "formation_energy_ev_per_atom": -0.387, "refractive_index": 2.345, "tauc_gap_ev": null, "bulk_modulus_gpa": null, "shear_modulus_gpa": null, "hse06_gap_between_levels_at_gamma_ev": 0.487, "failures": ["It gave no response to a field. As VASP had left it, its Born charges missed their sum rule by over 0.1 e an atom, as a stalled run's can, and it is left out."], "structure_from_the_learned_potential": {"cubic_cell_side_angstrom": 13.761, "positions_angstrom": {"Ge": [[6.659, 7.407, 6.382], [5.947, 12.765, 7.788], [8.079, 9.256, 9.357], [11.255, 0.064, 1.423], [6.269, 8.949, 0.141], [7.941, 11.275, 7.919], [4.467, 7.757, 9.739], [4.624, 10.277, 10.174], [6.923, 10.949, 10.811], [8.314, 9.946, 12.612], [7.326, 13.222, 9.819], [5.9, 0.522, 5.554], [2.653, 10.996, 11.644], [0.111, 3.775, 3.631], [5.764, 0.737, 11.581], [6.295, 5.228, 5.277], [9.137, 2.398, 9.155], [4.66, 2.721, 3.401], [10.848, 9.984, 12.168], [8.712, 4.604, 5.607], [9.622, 13.015, 8.648], [5.243, 5.642, 2.906]], "S": [[9.445, 13.654, 12.645], [13.268, 5.14, 11.993], [8.861, 7.303, 5.408], [5.861, 9.423, 5.824], [2.515, 4.815, 10.076], [13.046, 12.613, 12.657], [11.407, 8.082, 11.023], [2.917, 9.768, 13.678], [10.854, 11.587, 10.206], [0.48, 2.338, 1.843], [13.411, 8.182, 0.069], [11.133, 3.598, 0.96], [13.498, 10.977, 2.039], [8.748, 4.445, 3.289], [2.835, 6.552, 6.85], [6.224, 4.093, 12.535], [10.169, 11.72, 1.702], [2.169, 13.09, 1.721], [9.474, 2.943, 11.37], [12.078, 6.116, 5.693], [1.703, 10.732, 4.591], [8.02, 1.62, 5.942], [11.221, 6.753, 2.356], [11.975, 1.126, 10.612], [7.241, 6.909, 0.784], [4.755, 11.249, 3.194], [4.141, 11.552, 8.348], [10.699, 13.227, 5.274], [11.695, 2.58, 4.34], [1.35, 13.458, 9.795], [7.142, 3.576, 9.14], [1.574, 8.054, 11.011], [9.203, 1.168, 2.489], [1.383, 1.767, 12.28], [0.659, 7.619, 3.543], [6.895, 12.776, 0.881], [1.609, 3.546, 6.879], [11.177, 9.046, 7.578], [7.445, 12.586, 4.487], [0.121, 13.606, 4.665], [10.03, 6.148, 8.502], [3.085, 4.803, 3.759], [5.181, 7.529, 12.062], [3.876, 13.061, 12.32], [2.196, 6.212, 0.192], [7.568, 9.665, 2.753], [4.343, 7.869, 2.982], [13.642, 6.155, 8.739], [6.745, 7.529, 8.656], [11.895, 9.439, 4.51], [4.999, 3.845, 6.509], [2.959, 1.433, 4.356], [3.926, 2.22, 1.252], [4.283, 1.731, 10.088], [8.397, 6.191, 11.357]], "Si": [[10.237, 3.088, 2.817], [2.78, 0.667, 11.064], [10.242, 8.147, 9.302], [12.516, 5.052, 1.865], [10.559, 7.193, 6.74], [8.802, 11.952, 0.101], [0.102, 9.667, 3.678], [11.248, 13.136, 11.61], [5.603, 9.328, 3.71], [0.067, 0.388, 11.359], [8.957, 0.367, 4.534], [1.691, 8.151, 13.171], [0.035, 6.058, 0.105], [0.965, 12.243, 3.23], [2.324, 1.387, 2.337], [12.007, 0.383, 3.807], [1.707, 5.257, 8.143], [0.858, 6.051, 10.634], [6.749, 11.633, 2.629], [12.336, 7.419, 4.009], [6.72, 6.165, 12.659], [7.793, 4.159, 11.063], [3.149, 4.655, 5.883]]}}, "structure_relaxed_by_dft": {"cubic_cell_side_angstrom": 13.813, "positions_angstrom": {"Ge": [[6.682, 7.527, 6.328], [6.003, 12.555, 7.791], [8.057, 9.386, 9.187], [11.226, 0.256, 1.42], [6.523, 8.966, 0.338], [8.163, 11.337, 7.643], [4.294, 7.642, 10.334], [4.75, 10.229, 10.389], [7.059, 10.83, 10.949], [8.423, 10.044, 12.805], [7.402, 12.992, 9.784], [5.807, 0.322, 5.622], [2.675, 10.977, 11.858], [0.057, 3.891, 3.568], [6.104, 1.159, 10.952], [6.315, 5.358, 5.205], [9.242, 2.281, 9.228], [4.63, 2.796, 3.385], [10.921, 9.951, 12.23], [8.73, 4.784, 5.597], [9.722, 13.034, 8.693], [5.256, 5.71, 2.87]], "S": [[9.471, 13.783, 12.623], [13.441, 5.058, 12.068], [8.939, 7.371, 5.382], [5.875, 9.531, 5.705], [2.591, 4.8, 10.031], [13.012, 12.712, 12.856], [11.286, 8.004, 11.079], [2.831, 9.805, 0.091], [10.942, 11.579, 10.302], [0.426, 2.431, 1.794], [13.447, 8.171, 13.808], [11.079, 3.72, 0.937], [13.521, 11.018, 2.031], [8.759, 4.572, 3.293], [2.866, 6.7, 6.894], [6.503, 3.96, 12.99], [10.243, 11.929, 1.687], [2.098, 13.23, 1.677], [9.694, 3.088, 11.343], [12.146, 6.177, 5.746], [1.684, 10.887, 4.582], [7.866, 1.585, 5.994], [11.268, 6.864, 2.402], [12.127, 1.04, 10.596], [7.584, 6.916, 0.798], [4.75, 11.362, 3.069], [4.265, 11.184, 8.425], [10.683, 13.445, 5.27], [11.726, 2.712, 4.306], [1.329, 13.069, 9.988], [6.962, 3.046, 9.556], [1.796, 7.961, 11.159], [9.155, 1.286, 2.51], [1.522, 1.612, 12.212], [0.671, 7.717, 3.595], [6.934, 12.94, 0.807], [1.636, 3.684, 6.831], [11.192, 9.059, 7.662], [7.455, 12.653, 4.427], [0.044, 13.717, 4.605], [9.983, 6.157, 8.502], [3.134, 4.934, 3.763], [5.044, 7.353, 12.555], [3.911, 12.877, 12.424], [2.176, 6.21, 0.382], [7.61, 9.81, 2.653], [4.468, 7.978, 2.769], [13.74, 6.232, 8.833], [6.659, 7.7, 8.538], [11.946, 9.522, 4.56], [5.06, 4.016, 6.534], [2.893, 1.543, 4.33], [3.889, 2.303, 1.241], [4.116, 1.378, 9.772], [8.037, 6.136, 11.162]], "Si": [[10.218, 3.193, 2.816], [2.851, 0.331, 11.077], [10.146, 8.16, 9.338], [12.481, 5.13, 1.862], [10.584, 7.228, 6.777], [8.866, 12.113, 0.094], [0.095, 9.767, 3.713], [11.292, 13.181, 11.657], [5.631, 9.46, 3.605], [0.109, 0.25, 11.443], [8.893, 0.457, 4.551], [1.713, 8.123, 13.362], [0.028, 6.052, 0.13], [0.91, 12.346, 3.176], [2.27, 1.477, 2.312], [11.994, 0.499, 3.774], [1.737, 5.357, 8.124], [0.942, 5.983, 10.686], [6.748, 11.789, 2.539], [12.402, 7.505, 4.073], [6.761, 6.096, 12.869], [7.816, 4.032, 11.301], [3.211, 4.819, 5.894]]}}, "structure_as_vasp_had_left_it": {"cubic_cell_side_angstrom": 13.757, "positions_angstrom": {"Ge": [[6.6, 7.414, 6.387], [5.921, 12.543, 7.792], [8.063, 9.282, 9.231], [11.187, 0.213, 1.391], [6.343, 8.806, 0.329], [8.034, 11.208, 7.638], [4.477, 7.7, 10.041], [4.628, 10.238, 10.394], [6.935, 10.802, 10.92], [8.288, 9.919, 12.761], [7.398, 12.936, 9.76], [5.778, 0.44, 5.654], [2.668, 11.038, 11.841], [0.075, 3.86, 3.54], [5.792, 0.897, 11.041], [6.301, 5.234, 5.253], [9.255, 2.394, 9.141], [4.634, 2.739, 3.374], [10.879, 9.86, 12.244], [8.726, 4.676, 5.637], [9.669, 12.898, 8.642], [5.26, 5.674, 2.913]], "S": [[9.397, 13.681, 12.574], [13.362, 5.125, 11.994], [8.857, 7.321, 5.429], [5.734, 9.405, 5.801], [2.562, 4.851, 10.022], [12.974, 12.678, 12.739], [11.341, 7.956, 11.073], [2.946, 9.748, 0.105], [10.854, 11.434, 10.299], [0.433, 2.395, 1.759], [13.426, 8.191, 0.075], [11.032, 3.696, 0.924], [13.48, 10.955, 1.999], [8.743, 4.537, 3.32], [2.929, 6.661, 6.854], [6.408, 3.938, 12.773], [10.194, 11.821, 1.675], [2.126, 13.146, 1.629], [9.675, 3.023, 11.322], [12.078, 6.133, 5.716], [1.693, 10.816, 4.552], [7.897, 1.627, 5.986], [11.205, 6.832, 2.381], [11.982, 0.964, 10.44], [7.454, 6.818, 0.871], [4.72, 11.29, 3.149], [4.141, 11.298, 8.433], [10.647, 13.343, 5.239], [11.689, 2.667, 4.289], [1.3, 13.16, 9.794], [7.09, 3.278, 9.337], [1.748, 8.04, 11.127], [9.116, 1.261, 2.493], [1.398, 1.714, 12.065], [0.663, 7.658, 3.591], [6.885, 12.821, 0.841], [1.579, 3.7, 6.823], [11.152, 9.013, 7.648], [7.386, 12.648, 4.463], [0.068, 13.636, 4.568], [10.011, 6.093, 8.513], [3.117, 4.88, 3.738], [5.14, 7.362, 12.35], [4.046, 13.166, 12.138], [2.187, 6.2, 0.347], [7.584, 9.746, 2.776], [4.451, 7.916, 2.817], [13.717, 6.328, 8.763], [6.726, 7.509, 8.643], [11.894, 9.483, 4.541], [4.994, 3.886, 6.519], [2.886, 1.489, 4.295], [3.902, 2.282, 1.218], [4.087, 1.632, 9.655], [8.27, 6.131, 11.303]], "Si": [[10.188, 3.159, 2.802], [2.76, 0.553, 10.863], [10.18, 8.086, 9.345], [12.437, 5.112, 1.838], [10.538, 7.177, 6.773], [8.809, 12.015, 0.095], [0.098, 9.708, 3.688], [11.213, 13.087, 11.588], [5.608, 9.396, 3.684], [0.056, 0.283, 11.288], [8.871, 0.456, 4.542], [1.745, 8.14, 13.306], [0.037, 6.068, 0.122], [0.935, 12.272, 3.135], [2.278, 1.446, 2.271], [11.958, 0.463, 3.751], [1.743, 5.38, 8.11], [0.932, 6.085, 10.643], [6.716, 11.702, 2.604], [12.336, 7.465, 4.051], [6.78, 6.04, 12.798], [7.845, 4.039, 11.171], [3.181, 4.764, 5.868]]}}, "notes_on_the_results": {"why_null": "Values of tauc_gap_ev that aren't known to be sound are left out. Values of youngs_modulus_gpa, bulk_modulus_gpa and shear_modulus_gpa that aren't known to be sound are left out."}, "run_times": ["melt and quench on a learned NEP in LAMMPS, and an anneal on PET-MAD-S 1.6, 6 runs (100 atoms): 1,039 to 1,468 s each on 4 vCPUs (AMD EPYC).", "r²SCAN+rVV10 relaxation in our DFT code, 6 runs (100 atoms): 39 to 96 s each on 8 vCPUs (AMD EPYC).", "r²SCAN optical spectrum and HSE06 levels in our DFT code, 6 runs (100 atoms): 50 to 95 s each on 16 vCPUs (AMD EPYC, Intel Xeon)."]}